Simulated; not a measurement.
{"film": "amorphous InGaZnO₄ (cooled at 3 K/ps)", "defect": "one added O", "series": "Added O atoms in amorphous InGaZnO₄ (cooled at 3 K/ps), from site to site", "method": "Plane-wave PAW DFT in our DFT code, at the one k-point (¼, ¼, ¼) and at the film's own fixed lattice. r²SCAN found the structures, with the middle of a smooth cutoff at 330 eV in the searches and then at 540 eV. HSE06, DD-PBE0 and HISS are single points at those structures, at 510 eV. DD-PBE0 has 1/ε∞ = 0.275 of exact exchange, by the film's calculated ε∞, and HISS is a double range-separated hybrid. An even number of electrons was relaxed without spin, and then tested for a lower magnetic state in r²SCAN, but in the hybrids only at a peroxide's saddles with a narrow gap. \"HSE06, relaxed\" is no single point, but has each structure converged again in HSE06. At each charge DFT relaxed starting structures about the site. Where a first round of those gave a form of the wanted sort, with an even number of electrons, a learned potential proposed more. The lowest form of that sort was taken, which needn't be the lowest in the cell. Where hops were searched, it then settled, step by step, into any lower minimum that it reaches with its charge kept, either over less than 0.2 eV or, if that minimum is no hop away, by a way no higher than its lowest hop. The film wasn't annealed about it. At −2 the added O is an oxide ion like the rest, and is taken to be the one that is left over when all O are matched to the perfect film's sites by the least movement. At 0 two O are bonded, as a peroxide. The first starts lay within about 3.5 Å of the chosen O, and were followed wherever they relaxed to. The charge −1, which has one hole within 4.2 Å of the added O, was searched from their forms. A single hole counts as trapped if two atoms have at least 0.45 of its spin in r²SCAN, by Hirshfeld's moments. r²SCAN tends to spread a hole, and to distort the film too little about it. It may find none where a hybrid would, and the hybrids' single points may bind one too weakly. That, or a missed form, would make the correlation energy U too low. So a hole was also relaxed in HSE06 directly, with the metals pushed back from one O near the defect, and the spin set there. It began from r²SCAN's lowest minimum, or from the form with no hole, and r²SCAN's starts may include its result. In \"HSE06, relaxed\", levels and comparisons between sites take the lower of the two forms, unless that hole went over 4.2 Å away. Where it's over 0.1 eV the lower, those comparisons leave out the other methods' values that involve this charge, as a film's means always do. They leave out those values in every method where HSE06's hole didn't stay at the defect, and r²SCAN's lies over 0.2 eV above one that spread or went elsewhere. A formation energy has the Fermi level at the same method's conduction edge, counts O from ½O₂ at rest, and has Kumagai and Oba's correction for a charge's images. A level (q/q′) is the Fermi level at which those charges' lowest forms tie. Unless they say otherwise, levels are counted from the same method's conduction edge in the perfect cell, with its atoms at rest, so a positive one is in the band. The valence edge is that cell's highest filled level, and a level under it means that the holes would rather be in the band. Two charges' forms may lie at different places, and what is calculated from both then includes the energy of that move. The edges are from a 2×2×2 mesh through Γ. Electrons that spread over more than a quarter of the atoms are the band's, and give no value. Atoms' charges and spins, lengths and harmonic wavenumbers are r²SCAN's, the last with all but the defect's own atoms held. A free energy adds the ideal gases, those atoms' modes and an O₂'s spin states, less the chosen O's three modes for each O of the film that those atoms include or replace, and no other change in the film's vibrations or edges. To see whether the glass itself had relaxed, each of r²SCAN's forms was undone and relaxed, which can miss a gain. A form one hop away wasn't, and may include one. It's the end of a hop that was recorded, and others may end lower. In, Ga and Zn count as bonded to O, F or N within 2.65, 2.35 and 2.5 Å, and to Cl within 0.35 more. Two anions are bonded within 2.1 Å, or 2.3 with Cl. A metal's count of O leaves out an added O₂. Its bond to O is broken or made if it passes that length by 0.15 Å on both sides. Coordinates are in Å from the middle of the defect's anions, or from the O that has most of a lone hole, as are a form's distances to the chosen site and to other forms. The film's change leaves out any atom that is added or taken out, with its bonds.", "film's_making": "The film is modelled by 8 cubic, periodic and stoichiometric cells of 168 atoms, with no surface and no hydrogen of their own. A learned potential cooled each from a melt, at 3 K/ps from 1,900 to 700 K, at no pressure. r²SCAN relaxed the cells to zero pressure, though a cube keeps a shear stress of about 1 GPa, and aged them: it put a vacancy (neutral, and +2) or a proton at each O, or a hydride beside each metal atom, relaxed, undid that and relaxed again, and kept any form that was over 0.04 eV lower with no O–O or metal–metal bond. A wider search can still find lower ones. A sputtered or ALD film isn't made so, and its structure may differ.", "known_errors": "At 30 sites of ten such defects in three compositions, r²SCAN's search was repeated with up to twice the starts and other random shakes. Of their 55 forms, 51 kept their energy within 0.05 eV. The other four differed by 0.3 to 0.5 eV (20 to 35% of r²SCAN's mean gap), two each way, so a search can miss a lower form. In cells four times as large, relaxed again in r²SCAN at the lower cutoff and with no new search, 55 formation energies moved by 0.13 eV, and 39 levels by 0.12 (root mean squares; both about 9% of that gap). Those of charged added O, of two holes and of two trapped electrons moved by up to 0.5. At the same structures, 16 r²SCAN levels differed in VASP by 0.04 eV, and 47 formation energies by 0.08 (root mean squares; 3 and 6% of that gap). From each method's conduction edge, 27 two-electron levels of added O, and of N, F or Cl in an O's place, lay on average 0.60 eV higher in r²SCAN than in the RPA with G₀W₀'s edge, and 0.42 higher in HSE06 (20 and 14% of G₀W₀'s gap). DD-PBE0's and HISS's differed from the RPA's by 2 and 4% of it (root mean squares).", "lab_check": "No energy or level of this defect in an amorphous film was compared with a measurement, so those and their trends with composition are unchecked. We found no sound measured energy of a peroxide of In, Ga or Zn. In crystals, the enthalpies of making Li₂O₂, SrO₂ and BaO₂ from their metals' oxides and O₂ were compared with measured ones, at 298 K and with r²SCAN's harmonic modes. HSE06's were too high by 0.29 eV for each added O (a root mean square; 49% of their size), which misses our bar of 0.2 eV, DD-PBE0's by 49%, HISS's by 41% and r²SCAN's by 27%. HSE06's changes between metals were off by 17% of the measured changes, within our bar of 50%. HSE06's gap of amorphous InGaZnO₄ is 21% under measured ones, and DD-PBE0's and HISS's are 8 to 9% over.", "cell": {"atoms": "In24 Ga24 Zn24 O96", "side_Å": 12.85, "film's_density_g/cm³": 5.88}, "site": "cell 3, site 111, an O that was chosen at random, apart from its cell's others", "cell's_gap_eV": {"r²SCAN": 1.47, "HSE06": 2.58, "DD-PBE0": 3.52, "HISS": 3.5, "HSE06, relaxed": 2.67}, "calculated_static_permittivity_in_the_correction": 12.8, "charges": [{"charge": "0", "starting_structures": "57", "it_is": "a peroxide ion", "bonds": ["O–O at 1.496 Å"], "its_anions": [{"atom": "O", "its_metals_(and_how_many_O_each_has)": "Zn at 1.97 Å (4 O), Ga at 2.11 Å (5 O), In at 2.29 Å (6 O)", "Bader_charge_e": -0.77}, {"atom": "O", "its_metals_(and_how_many_O_each_has)": "Zn at 2.08 Å (5 O), Zn at 2.14 Å (6 O)", "Bader_charge_e": -0.64}], "from_the_chosen_site_Å": 3.9, "film's_change": {"furthest_move": "Zn by 0.93 Å", "move_over_0.5_Å": "2 Zn", "bonds_broken": "2 Zn–O", "bonds_made": "1 Zn–O"}, "atoms_within_3.5_Å_xyz": "O 0.42 -0.06 -0.62; O -0.42 0.06 0.62; Zn 1.23 1.72 -0.84; Ga 1.87 -1.54 -0.24; Zn 0.88 -0.39 2.25; Zn -2.35 -0.70 0.37; In -0.35 -1.11 -2.50; O 1.01 -2.33 1.23; O 2.66 -0.16 0.99; O 1.14 -2.44 -1.77; Ga -1.97 2.03 -1.56; O -1.90 2.60 0.27; O -2.15 -1.79 -1.74; O -0.13 2.94 -1.65; O -3.22 0.60 -0.88; O -2.15 -2.41 1.26", "its_own_atoms'_wavenumbers_cm⁻¹": [842, 467, 414, 327, 256, 231], "formation_energy_eV": {"r²SCAN": 0.92, "HSE06": 1.13, "DD-PBE0": 1.14, "HISS": 1.18, "HSE06, relaxed": 1.12}, "to_add_for_a_free_energy_eV": {"against": "0.2 bar of O₂"}}, {"charge": "−1", "starting_structures": "8", "its_anions": [{"atom": "O", "its_metals_(and_how_many_O_each_has)": "Ga at 1.94 Å (5 O), Ga at 2.04 Å (5 O), In at 2.29 Å (7 O)", "Bader_charge_e": -1.0, "spin": 0.54}], "atoms_with_at_least_0.1_of_the_hole's_spin": [{"atom": "O", "its_metals_(and_how_many_O_each_has)": "Ga at 1.94 Å (5 O), Ga at 2.04 Å (5 O), In at 2.29 Å (7 O)", "Bader_charge_e": -1.0, "spin": 0.54, "is_the_defect's_own_atom": true}, {"atom": "O", "its_metals_(and_how_many_O_each_has)": "Ga at 1.89 Å (5 O), Zn at 1.98 Å (4 O), Zn at 2.05 Å (5 O), In at 2.14 Å (6 O)", "Bader_charge_e": -1.18, "spin": 0.23, "from_the_first_Å": 2.29, "is_the_defect's_own_atom": false}], "from_the_chosen_site_Å": 4.25, "film's_change": {"furthest_move": "O by 0.77 Å", "move_over_0.5_Å": "2 O and 1 Zn", "bonds_broken": "1 Ga–O and 1 Zn–O", "bonds_made": "3 Zn–O"}, "atoms_within_3.5_Å_xyz": "O 0.00 0.00 0.00; Ga 0.64 0.37 1.79; Ga 0.89 -1.28 -1.31; O 0.21 -2.27 0.15; In -1.71 0.46 -1.46; O 1.53 1.80 0.87; Zn -1.49 -1.85 1.08; O -0.37 -0.83 -2.54; O -1.09 -0.41 2.47; O -0.80 2.38 -1.07; O -2.76 -0.52 0.26; O 2.47 -0.44 -1.51; O 1.85 -1.02 2.15; Ga 0.31 3.04 0.23; Zn 2.79 1.25 -0.52", "formation_energy_eV": {"r²SCAN": 0.07, "HSE06": 0.32, "DD-PBE0": -0.09, "HISS": -0.17}, "of_which_the_images'_correction_in_r²SCAN_eV": 0.1, "the_hole_as_it_relaxed_in_HSE06_directly,_with_that_method's_lengths_and_spins": {"its_anions": [{"atom": "O", "its_metals_(and_how_many_O_each_has)": "Ga at 1.95 Å (5 O), Ga at 2.09 Å (5 O), In at 2.32 Å (7 O)", "spin": 0.69}], "atoms_with_at_least_0.1_of_the_hole's_spin": [{"atom": "O", "its_metals_(and_how_many_O_each_has)": "Ga at 1.95 Å (5 O), Ga at 2.09 Å (5 O), In at 2.32 Å (7 O)", "spin": 0.69, "is_the_defect's_own_atom": true}, {"atom": "O", "its_metals_(and_how_many_O_each_has)": "Ga at 1.87 Å (5 O), Zn at 1.97 Å (4 O), Zn at 2.08 Å (5 O), In at 2.13 Å (6 O)", "spin": 0.16, "from_the_first_Å": 2.28, "is_the_defect's_own_atom": false}], "from_the_chosen_site_Å": 4.29, "from_the_other_charges'_forms_Å": {"0": 4.8, "−2": 0.2}, "film's_change": {"furthest_move": "Zn by 0.76 Å", "move_over_0.5_Å": "1 Zn and 3 O", "bonds_broken": "1 Ga–O and 1 Zn–O", "bonds_made": "3 Zn–O"}, "formation_energy_eV": {"HSE06, relaxed": 0.26}}}, {"charge": "−2", "starting_structures": "39", "it_is": "an oxide ion", "its_anions": [{"atom": "O", "its_metals_(and_how_many_O_each_has)": "Ga at 1.88 Å (5 O), Ga at 1.94 Å (5 O), In at 2.16 Å (7 O)", "Bader_charge_e": -1.34}], "from_the_chosen_site_Å": 4.34, "film's_change": {"furthest_move": "O by 0.83 Å", "move_over_0.5_Å": "2 O and 1 Zn", "bonds_broken": "1 Ga–O and 1 Zn–O", "bonds_made": "3 Zn–O"}, "atoms_within_3.5_Å_xyz": "O 0.00 0.00 0.00; Ga 0.70 0.26 1.72; Ga 0.89 -1.32 -1.11; In -1.60 0.35 -1.41; O 0.33 -2.51 0.20; O 1.69 1.76 0.95; Zn -1.35 -1.99 1.05; O -0.28 -1.01 -2.48; O -0.75 2.35 -1.10; O -1.02 -0.57 2.49; O -2.70 -0.67 0.28; Ga 0.41 2.87 0.22; O 2.53 -0.59 -1.40; O 1.91 -1.14 2.14; Zn 2.86 1.12 -0.48", "its_own_atoms'_wavenumbers_cm⁻¹": [613, 482, 322], "highest_filled_Kohn–Sham_level,_where_it's_over_the_valence_edge_and_lies_at_the_defect,_from_the_conduction_edge_eV": {"r²SCAN": -0.89, "HSE06": -2.0, "DD-PBE0": -2.94, "HISS": -2.95, "HSE06, relaxed": -2.04}, "formation_energy_eV": {"r²SCAN": -0.77, "HSE06": -0.94, "DD-PBE0": -1.77, "HISS": -1.89, "HSE06, relaxed": -1.01}, "of_which_the_images'_correction_in_r²SCAN_eV": 0.43, "to_add_for_a_free_energy_eV": {"against": "0.2 bar of O₂", "100 °C": 0.4}}], "between_the_charges'_forms_in_r²SCAN_Å": {"0 and −1": 4.8, "0 and −2": 4.8, "−1 and −2": 0.2}, "levels_from_the_conduction_edge_eV": {"(0/−2)": {"r²SCAN": -0.85, "HSE06": -1.04, "DD-PBE0": -1.45, "HISS": -1.53, "HSE06, relaxed": -1.06}, "(0/−1)": {"r²SCAN": -0.85, "HSE06": -0.81, "DD-PBE0": -1.23, "HISS": -1.35, "HSE06, relaxed": -0.85}, "(−1/−2)": {"r²SCAN": -0.85, "HSE06": -1.26, "DD-PBE0": -1.68, "HISS": -1.72, "HSE06, relaxed": -1.27}}, "those_levels_over_the_valence_edge_eV": {"(0/−2)": {"r²SCAN": 0.63, "HSE06": 1.55, "DD-PBE0": 2.07, "HISS": 1.96, "HSE06, relaxed": 1.6}, "(0/−1)": {"r²SCAN": 0.63, "HSE06": 1.77, "DD-PBE0": 2.3, "HISS": 2.15, "HSE06, relaxed": 1.81}, "(−1/−2)": {"r²SCAN": 0.63, "HSE06": 1.33, "DD-PBE0": 1.85, "HISS": 1.77, "HSE06, relaxed": 1.39}}, "correlation_energy_U,_the_second_electron's_level_less_the_first's_eV": {"r²SCAN": 0.0, "HSE06": -0.45, "DD-PBE0": -0.45, "HISS": -0.38, "HSE06, relaxed": -0.42}, "stablest_of_these_charges_at_the_conduction_edge,_before_any_hop": {"r²SCAN": "−2", "HSE06": "−2", "DD-PBE0": "−2", "HISS": "−2", "HSE06, relaxed": "−2"}, "those_methods_agree_on_it": true, "repeats": [{"method": "Exact exchange with RPA correlation in our DFT code, on r²SCAN's orbitals, with a screening cutoff of 200 eV and at the same k-point and structures. The program warns of so coarse a mesh, but in one InGaZnO₄ cell a 2×2×2 one moved a level and two barriers of vacancies or H by under 0.01 eV (about 1% of a barrier). The gap and the edge are G₀W₀'s, on r²SCAN, with a 2×2×2 mesh and a screening cutoff of 100 eV, and the images' correction is r²SCAN's.", "cell's_gap_eV": 3.08, "level_(0/−2)_from_the_conduction_edge_eV": -1.47}], "notes": ["At charge 0, the film doesn't go back once the defect is undone, but in r²SCAN stays 0.14 eV over where it began.", "At charge −1, relaxing in HSE06 led to another structure, with a move of 0.6 Å, so that has no value."], "note_on_the_runs": "A run of rough relaxations has up to four, with the time of all and the steps of the longest.", "run_times": ["rough r²SCAN relaxations of a search, in our DFT code, 38 runs (168 to 169 atoms): 185 to 2,107 s each on 4 vCPUs (AMD EPYC, Intel Xeon).", "relaxations with a learned potential, and not DFT, 2 runs (169 atoms): 8 to 9 s each on one shared H100.", "r²SCAN relaxation and single point, in our DFT code, 5 runs (168 to 169 atoms): 168 to 831 s each on 8 vCPUs (AMD EPYC, Intel Xeon).", "single points in HSE06, DD-PBE0, HISS, with the search for lower states, in our DFT code, 3 runs (169 atoms): 39 to 106 s each on one H100.", "HSE06 relaxation and single point, in our DFT code, 4 runs (169 atoms): 23 to 57 s each on one H100.", "r²SCAN force constants by finite differences, in our DFT code, 3 runs (168 to 169 atoms): 185 to 412 s each on 8 vCPUs (AMD EPYC, Intel Xeon).", "the molecule O₂ in each method, in our DFT code (2 atoms): 256 s on 8 vCPUs (AMD EPYC).", "single point with r²SCAN, then GW, in our DFT code (168 atoms): 36 s on one H200.", "single point with r²SCAN, then the RPA, in our DFT code, 2 runs (169 atoms): 95 to 97 s each on one H100.", "rough r²SCAN relaxations of a search, in our DFT code (168 atoms): 49 s on 8 vCPUs (AMD EPYC).", "single points in HSE06, DD-PBE0, HISS, with the search for lower states, in our DFT code (168 atoms): 37 s on one H200.", "HSE06 relaxation and single point, in our DFT code (168 atoms): 23 s on one H200.", "single points in r²SCAN, HSE06, DD-PBE0, HISS, with the search for lower states, in our DFT code (168 atoms): 117 s on one H200.", "single points in HSE06, with the search for lower states, in our DFT code (168 atoms): 40 s on one H200."]}